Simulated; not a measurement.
{"formula": "C6H9O9P3", "space_group": "P-1", "property": "electric field gradients and quadrupole couplings", "method": {"name": "r²SCAN+rVV10", "program": "dft", "known_error": "In our tests on 74 crystals, 83 quadrupole couplings of various elements lay typically 10% from the measured ones, and within 25% four times in five, though small ones can be far off."}, "notes": ["The gradients are for atoms at rest. Vzz is the tensor's principal value of largest size. A coupling is the size of eQVzz/h, for the isotope's tabulated quadrupole moment Q (Stone, IAEA, INDC(NDS)-0833, 2021). A site's number counts its element's sites in the structure's order.", "Our tests had no ²H. Where water or a CH₃, NH₃ or NH₄ group turns, a measured coupling is an average, and can be far smaller.", "The remaining notes are on the crystal's structure and ground state.", "In a crystal of molecules, the gap in r²SCAN+rVV10 was typically 35 to 45% narrower than by G₀W₀ in our tests."], "caution": "Some of these results are doubtful; see the notes after them.", "values": {"sites": {"C1": {"Vzz_1e21_V_per_m2": 2.12, "asymmetry": 0.34}, "C2": {"Vzz_1e21_V_per_m2": 3.68, "asymmetry": 0.16}, "C3": {"Vzz_1e21_V_per_m2": 3.71, "asymmetry": 0.16}, "C4": {"Vzz_1e21_V_per_m2": 2.23, "asymmetry": 0.29}, "C5": {"Vzz_1e21_V_per_m2": 2.21, "asymmetry": 0.29}, "C6": {"Vzz_1e21_V_per_m2": 3.77, "asymmetry": 0.17}, "H1": {"Vzz_1e21_V_per_m2": 2.68, "asymmetry": 0.09, "isotope": "2H", "quadrupole_coupling_size_MHz": 0.185, "highest_NQR_line_MHz": 0.143}, "H2": {"Vzz_1e21_V_per_m2": 2.76, "asymmetry": 0.07, "isotope": "2H", "quadrupole_coupling_size_MHz": 0.191, "highest_NQR_line_MHz": 0.146}, "H3": {"Vzz_1e21_V_per_m2": 2.23, "asymmetry": 0.16, "isotope": "2H", "quadrupole_coupling_size_MHz": 0.154, "highest_NQR_line_MHz": 0.122}, "H4": {"Vzz_1e21_V_per_m2": 2.37, "asymmetry": 0.1, "isotope": "2H", "quadrupole_coupling_size_MHz": 0.164, "highest_NQR_line_MHz": 0.127}, "H5": {"Vzz_1e21_V_per_m2": 2.79, "asymmetry": 0.07, "isotope": "2H", "quadrupole_coupling_size_MHz": 0.193, "highest_NQR_line_MHz": 0.148}, "H6": {"Vzz_1e21_V_per_m2": 2.41, "asymmetry": 0.1, "isotope": "2H", "quadrupole_coupling_size_MHz": 0.166, "highest_NQR_line_MHz": 0.129}, "H7": {"Vzz_1e21_V_per_m2": 2.54, "asymmetry": 0.11, "isotope": "2H", "quadrupole_coupling_size_MHz": 0.175, "highest_NQR_line_MHz": 0.137}, "H8": {"Vzz_1e21_V_per_m2": 2.8, "asymmetry": 0.07, "isotope": "2H", "quadrupole_coupling_size_MHz": 0.193, "highest_NQR_line_MHz": 0.148}, "H9": {"Vzz_1e21_V_per_m2": 2.45, "asymmetry": 0.14, "isotope": "2H", "quadrupole_coupling_size_MHz": 0.169, "highest_NQR_line_MHz": 0.133}, "P1": {"Vzz_1e21_V_per_m2": 3.5, "asymmetry": 0.74}, "P2": {"Vzz_1e21_V_per_m2": 3.55, "asymmetry": 0.82}, "P3": {"Vzz_1e21_V_per_m2": -2.87, "asymmetry": 0.35}, "O1": {"Vzz_1e21_V_per_m2": 11.7, "asymmetry": 0.64, "Vzz_axis": "at 33° to the line to its nearest atom, an H", "isotope": "17O", "quadrupole_coupling_size_MHz": 7.26, "highest_NQR_line_MHz": 2.04}, "O2": {"Vzz_1e21_V_per_m2": 8.34, "asymmetry": 0.51, "Vzz_axis": "towards a neighbouring P", "isotope": "17O", "quadrupole_coupling_size_MHz": 5.16, "highest_NQR_line_MHz": 1.48}, "O3": {"Vzz_1e21_V_per_m2": 11.4, "asymmetry": 0.71, "Vzz_axis": "at 34° to the line to its nearest atom, an H", "isotope": "17O", "quadrupole_coupling_size_MHz": 7.06, "highest_NQR_line_MHz": 1.96}, "O4": {"Vzz_1e21_V_per_m2": 11.4, "asymmetry": 0.68, "Vzz_axis": "at 34° to the line to its nearest atom, an H", "isotope": "17O", "quadrupole_coupling_size_MHz": 7.09, "highest_NQR_line_MHz": 1.98}, "O5": {"Vzz_1e21_V_per_m2": 8.32, "asymmetry": 0.5, "Vzz_axis": "towards a neighbouring P", "isotope": "17O", "quadrupole_coupling_size_MHz": 5.15, "highest_NQR_line_MHz": 1.48}, "O6": {"Vzz_1e21_V_per_m2": 7.93, "asymmetry": 0.56, "Vzz_axis": "towards a neighbouring P", "isotope": "17O", "quadrupole_coupling_size_MHz": 4.91, "highest_NQR_line_MHz": 1.4}, "O7": {"Vzz_1e21_V_per_m2": 11.5, "asymmetry": 0.71, "Vzz_axis": "at 34° to the line to its nearest atom, an H", "isotope": "17O", "quadrupole_coupling_size_MHz": 7.09, "highest_NQR_line_MHz": 1.97}, "O8": {"Vzz_1e21_V_per_m2": 11.2, "asymmetry": 0.69, "Vzz_axis": "at 33° to the line to its nearest atom, an H", "isotope": "17O", "quadrupole_coupling_size_MHz": 6.93, "highest_NQR_line_MHz": 1.93}, "O9": {"Vzz_1e21_V_per_m2": 11.5, "asymmetry": 0.69, "Vzz_axis": "at 33° to the line to its nearest atom, an H", "isotope": "17O", "quadrupole_coupling_size_MHz": 7.14, "highest_NQR_line_MHz": 1.99}}}, "structure": {"cell": {"a": 7.498, "b": 9.263, "c": 9.553, "alpha": 109.53, "beta": 103.07, "gamma": 110.92}, "sites": [["C", "2i", 0.1685, 0.3933, 0.3513], ["C", "2i", 0.1799, 0.3176, 0.4553], ["C", "2i", 0.2403, 0.5718, 0.414], ["C", "2i", 0.2579, 0.4198, 0.6213], ["C", "2i", 0.3226, 0.6753, 0.581], ["C", "2i", 0.3268, 0.5984, 0.6836], ["H", "2i", 0.0756, 0.375, -0.02], ["H", "2i", 0.1245, 0.1786, 0.4057], ["H", "2i", 0.1861, 0.0917, 0.0179], ["H", "2i", 0.192, 0.0577, 0.6239], ["H", "2i", 0.2307, 0.6295, 0.3325], ["H", "2i", 0.322, 0.9441, 0.8623], ["H", "2i", 0.3195, -0.0141, 0.4112], ["H", "2i", 0.3844, 0.6774, 0.8127], ["H", "2i", 0.3979, 0.5641, 0.0707], ["P", "2i", 0.0587, 0.2536, 0.1389], ["P", "2i", 0.2809, 0.3315, 0.761], ["P", "2i", 0.4298, 0.9067, 0.6627], ["O", "2i", 0.0032, 0.3575, 0.054], ["O", "2i", 0.1262, 0.9106, 0.8986], ["O", "2i", 0.129, 0.1337, 0.6683], ["O", "2i", 0.2304, 0.217, 0.0947], ["O", "2i", 0.2358, 0.425, 0.8989], ["O", "2i", 0.2965, 0.9492, 0.5564], ["O", "2i", 0.3413, 0.0169, 0.3226], ["O", "2i", 0.4531, 0.9792, 0.8406], ["O", "2i", 0.4958, 0.6493, 0.1866]], "relaxed_in": "r²SCAN+rVV10", "starting_structure": "a measured one from the Crystallography Open Database"}, "ground_state": {"method": "r²SCAN+rVV10", "program": "dft", "energy_above_hull_meV_per_atom": 86, "magnetic_order": "none"}, "notes_on_the_results": {"notes": ["By Löwdin's projections, O1's p orbital along the axis of Vzz holds 1.46 electrons, and the two across it 1.80 each on average; O7's p orbital along the axis of Vzz holds 1.46 electrons, and the two across it 1.80 each on average; O9's p orbital along the axis of Vzz holds 1.47 electrons, and the two across it 1.81 each on average. These counts move charge from anions to cations, so they compare only between sites with like neighbours, and to about 0.03 electron. In our tests such counts followed large changes of a gradient, but not always those of about 10%.", "Where the asymmetry is near 1, Vzz's sign and axis say little."]}, "run_times": {"this_property": ["r²SCAN+rVV10 single point with electric field gradients (54 atoms, 80 k-points): 27 s on 16 vCPUs (AMD EPYC).", "r²SCAN+rVV10 single point (54 atoms, 80 k-points): 39 s on 16 vCPUs (AMD EPYC).", "Together these used 18 vCPU-minutes."]}}